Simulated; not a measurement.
{"formula": "Ca2P2S6", "space_group": "C2/m", "property": "Bader charges", "method": {"name": "r²SCAN+rVV10, with Bader's analysis of the density", "program": "our DFT code", "known_error": "In our tests on over 100 crystals, our DFT code's and VASP's mean charges of an element differed by 0.01 e in the median, and by about 0.3 e at most, in perchlorates, where our DFT code's match a calculation with all the electrons."}, "notes": ["A Bader charge is not an oxidation state: in a salt it's usually smaller, and in an alloy it also counts how the atoms share the space.", "Our own script averages the atoms' charges, and gives any maximum of the density on a bond between two like atoms of a non-metal or metalloid to those atoms.", "The remaining notes are on the crystal's structure and ground state.", "The gap in r²SCAN+rVV10 is typically 20 to 30% too narrow, by our tests."], "caution": "The crystal's structure or ground state is in some doubt; see the notes after the results.", "values": {"mean_charges_e": {"Ca": 1.52, "P": 1.31, "S": -0.94}, "mean_basin_volumes_Å3": {"Ca": 13.5, "P": 10.8, "S": 32.2}}, "structure": {"cell": {"a": 6.519, "b": 11.297, "c": 6.905, "beta": 107.71}, "sites": [["Ca", "4g", 0, 0.1672, 0], ["P", "4i", 0.4458, 0, 0.8314], ["S", "4i", 0.2813, 0, 0.2529], ["S", "8j", 0.2317, 0.3505, 0.2567]], "relaxed_in": "r²SCAN+rVV10", "starting_structure": "a calculated one from the Open Quantum Materials Database"}, "ground_state": {"method": "r²SCAN+rVV10", "program": "our DFT code", "energy_above_hull_meV_per_atom": 78, "magnetic_order": "none"}, "notes_on_the_results": {"notes": ["The remaining notes are on the crystal's structure and ground state.", "The crystal lies 78 meV per atom above another structure of this formula, one from the Materials Project in space group P2_1/c."]}, "run_times": {"this_property": ["Our DFT code, r²SCAN+rVV10 single point with Bader charges (10 atoms, 180 k-points): 8 s on 16 vCPUs (AMD EPYC)."]}}